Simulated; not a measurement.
{"material": "Al₀.₈₇₅Ga₀.₁₂₅N/Al₀.₅Ga₀.₅N on AlN(0001)", "family": "junctions of wurtzite nitrides and oxides", "design": {"substrate": "AlN", "face": "0001", "first": "Al0.875Ga0.125N", "second": "Al0.5Ga0.5N"}, "junction": "Al₀.₈₇₅Ga₀.₁₂₅N/Al₀.₅Ga₀.₅N on AlN(0001)", "substrate": "AlN", "face": "0001", "method": "VASP. Each layer is strained to the substrate's lattice and relaxed in r²SCAN+rVV10. Its band edges are HSE06's, plus the shift that spin–orbit coupling gives the valence edge in r²SCAN. A superlattice of the two, relaxed in r²SCAN, lines them up. An alloy's conduction edge is the centre of its lowest unfolded valley.", "check_against_measurements": {"summary": "Against ten measured wurtzite junctions, all with GaN or ZnO as one side, changes in the barrier for holes were worse than predicting none. That comes from ScAlN on GaN, which missed a second-hand value (Jin et al., 2020, as quoted by Lonergan et al., 2026) by 0.79 eV. Our DFT code gives the same barrier within 0.01, and the cause is unchecked. Scandium was left out of these rules after that was seen. The other nine missed by 0.07 on average, where their measured barriers average only 0.11 and none is over 0.25, so they miss the bar too. Of four barriers for electrons, two came out at about half the measured value, and one at over twice it. Larger barriers are unchecked, and the gaps weren't scored.", "properties": {"barrier for electrons": {"bar": "missed, with only four measured junctions against the six needed, which were 0.18 eV off on barriers that average 0.33", "least_change_taken_as_resolved": "0.35 eV"}, "barrier for holes": {"bar": "missed, with an error in a change of 0.25 eV, or 0.09 without one junction with scandium, where predicting no change has 0.17 and the bar is half of that", "least_change_taken_as_resolved": "0.35 eV"}}, "failed": {"barrier for holes, counting one junction with scandium, which was then left out of the family": "an error in a change of 0.25 eV, against a bar of 0.09 and 0.17 for predicting no change"}}, "limits": "The atoms are at rest and the interfaces abrupt. Each layer is taken as coherent and uniform, whether or not it could be grown so. This method's gaps are mostly too small, by up to about 0.3 eV in cubic III–V compounds, 0.5 in cubic II–VI ones and 0.9 in ZnO, so it can close a narrow gap that is really open. On this polar face the layers' polarisation gives them fields. The barriers are the steps at the interfaces, without those. An alloy's small cell can split its top valence bands without any strain, which lifts its valence edge. The small cell also mixes the valleys, so the conduction edge can lie 0.3 eV above the cell's lowest level, and is then uncertain by about 0.1. The line-up is the mean over two cuts of the alloy's cell, of which the first is shown.", "definition": "A barrier is the step in energy that a carrier meets in passing from the first layer into the second, as the mean of the superlattice's two interfaces. For electrons it is the second layer's conduction edge less the first's, and for holes the first layer's valence edge less the second's.", "barriers_eV": {"HSE06": {"electrons": -0.565, "holes": -0.394}, "HSE06 with spin–orbit coupling": {"electrons": -0.565, "holes": -0.394}}, "alignment_as_calculated": "of type I, with both carriers in the second layer", "fields_along_0001_in_the_superlattices_layers_MV_per_cm": [2.1, -2.6], "first_layer": {"material": "Al0.875Ga0.125N", "cell": "one special quasirandom structure of 32 atoms", "unstrained_a_by_Vegards_law_A": 3.112, "mean_strain_in_plane_percent": -0.32, "strain_along_growth_axis_percent": 0.25, "mean_tensile_stress_in_plane_GPa": -1.5, "mean_bond_lengths_A": {"Al–N": 1.886, "Ga–N": 1.937}, "band_gap_eV": {"HSE06": 5.328, "HSE06 with spin–orbit coupling": 5.327}, "HSE06_valleys_above_conduction_edge_eV": {"Γ": [0.0], "U": [0.86, 0.86, 0.86], "K": [1.01], "M": [1.7, 1.74, 1.7]}, "r2SCAN_splitting_of_top_two_valence_bands_by_strain_and_the_cells_low_symmetry_eV": 0.08, "structure_before_relaxing": {"cell_A": [[6.204, 0.0, 0.0], [-3.102, 5.373, 0.0], [0.0, 0.0, 10.011]], "symbols": ["Al", "N", "Al", "N", "Al", "N", "Al", "N", "Al", "N", "Al", "N", "Al", "N", "Al", "N", "Al", "N", "Al", "N", "Al", "N", "Ga", "N", "Al", "N", "Al", "N", "Ga", "N", "Al", "N"], "positions_A": [[-0.0, 1.791, 1.251], [-0.0, 1.791, 3.129], [1.551, 0.895, 3.754], [1.551, 0.895, 0.626], [-0.0, 1.791, 6.257], [-0.0, 1.791, 8.134], [1.551, 0.895, 8.76], [1.551, 0.895, 5.631], [-1.551, 4.477, 1.251], [-1.551, 4.477, 3.129], [-0.0, 3.582, 3.754], [-0.0, 3.582, 0.626], [-1.551, 4.477, 6.257], [-1.551, 4.477, 8.134], [-0.0, 3.582, 8.76], [-0.0, 3.582, 5.631], [3.102, 1.791, 1.251], [3.102, 1.791, 3.129], [4.653, 0.895, 3.754], [4.653, 0.895, 0.626], [3.102, 1.791, 6.257], [3.102, 1.791, 8.134], [4.653, 0.895, 8.76], [4.653, 0.895, 5.631], [1.551, 4.477, 1.251], [1.551, 4.477, 3.129], [3.102, 3.582, 3.754], [3.102, 3.582, 0.626], [1.551, 4.477, 6.257], [1.551, 4.477, 8.134], [3.102, 3.582, 8.76], [3.102, 3.582, 5.631]]}, "structure_after_relaxing": {"cell_A": [[6.204, 0.0, 0.0], [-3.102, 5.373, 0.0], [0.0, 0.0, 10.017]], "symbols": ["Al", "N", "Al", "N", "Al", "N", "Al", "N", "Al", "N", "Al", "N", "Al", "N", "Al", "N", "Al", "N", "Al", "N", "Al", "N", "Ga", "N", "Al", "N", "Al", "N", "Ga", "N", "Al", "N"], "positions_A": [[0.008, 1.793, 1.251], [0.006, 1.791, 3.143], [1.551, 0.893, 3.743], [1.551, 0.896, 0.635], [0.003, 1.792, 6.236], [0.034, 1.812, 8.132], [1.551, 0.895, 8.751], [1.551, 0.892, 5.644], [-1.551, 4.479, 1.239], [-1.551, 4.481, 3.133], [-0.004, 3.581, 3.732], [-0.002, 3.58, 0.645], [-1.551, 4.478, 6.247], [-1.551, 4.477, 8.154], [-0.007, 3.579, 8.763], [-0.037, 3.564, 5.622], [3.094, 1.793, 1.251], [3.096, 1.791, 3.143], [4.653, 0.898, 3.729], [4.653, 0.898, 0.707], [3.099, 1.792, 6.236], [3.068, 1.812, 8.132], [4.653, 0.904, 8.773], [4.653, 0.935, 5.626], [1.551, 4.47, 1.249], [1.551, 4.474, 3.148], [3.106, 3.581, 3.732], [3.104, 3.58, 0.645], [1.551, 4.475, 6.242], [1.551, 4.44, 8.191], [3.109, 3.579, 8.763], [3.139, 3.564, 5.622]]}}, "second_layer": {"material": "Al0.5Ga0.5N", "cell": "one special quasirandom structure of 32 atoms", "unstrained_a_by_Vegards_law_A": 3.142, "mean_strain_in_plane_percent": -1.27, "strain_along_growth_axis_percent": 0.79, "mean_tensile_stress_in_plane_GPa": -6.0, "mean_bond_lengths_A": {"Al–N": 1.881, "Ga–N": 1.932}, "band_gap_eV": {"HSE06": 4.369, "HSE06 with spin–orbit coupling": 4.367}, "HSE06_valleys_above_conduction_edge_eV": {"Γ": [0.0], "U": [1.34, 1.36, 1.35], "K": [1.73], "M": [2.31, 2.36, 2.34]}, "r2SCAN_splitting_of_top_two_valence_bands_by_strain_and_the_cells_low_symmetry_eV": 0.024, "structure_before_relaxing": {"cell_A": [[6.204, 0.0, 0.0], [-3.102, 5.373, 0.0], [0.0, 0.0, 10.23]], "symbols": ["Al", "N", "Al", "N", "Ga", "N", "Ga", "N", "Al", "N", "Al", "N", "Ga", "N", "Ga", "N", "Al", "N", "Ga", "N", "Al", "N", "Ga", "N", "Ga", "N", "Al", "N", "Ga", "N", "Al", "N"], "positions_A": [[-0.0, 1.791, 1.279], [-0.0, 1.791, 3.197], [1.551, 0.895, 3.836], [1.551, 0.895, 0.639], [-0.0, 1.791, 6.394], [-0.0, 1.791, 8.312], [1.551, 0.895, 8.952], [1.551, 0.895, 5.755], [-1.551, 4.477, 1.279], [-1.551, 4.477, 3.197], [-0.0, 3.582, 3.836], [-0.0, 3.582, 0.639], [-1.551, 4.477, 6.394], [-1.551, 4.477, 8.312], [-0.0, 3.582, 8.952], [-0.0, 3.582, 5.755], [3.102, 1.791, 1.279], [3.102, 1.791, 3.197], [4.653, 0.895, 3.836], [4.653, 0.895, 0.639], [3.102, 1.791, 6.394], [3.102, 1.791, 8.312], [4.653, 0.895, 8.952], [4.653, 0.895, 5.755], [1.551, 4.477, 1.279], [1.551, 4.477, 3.197], [3.102, 3.582, 3.836], [3.102, 3.582, 0.639], [1.551, 4.477, 6.394], [1.551, 4.477, 8.312], [3.102, 3.582, 8.952], [3.102, 3.582, 5.755]]}, "structure_after_relaxing": {"cell_A": [[6.204, 0.0, 0.0], [-3.102, 5.373, 0.0], [0.0, 0.0, 10.232]], "symbols": ["Al", "N", "Al", "N", "Ga", "N", "Ga", "N", "Al", "N", "Al", "N", "Ga", "N", "Ga", "N", "Al", "N", "Ga", "N", "Al", "N", "Ga", "N", "Ga", "N", "Al", "N", "Ga", "N", "Al", "N"], "positions_A": [[0.003, 1.789, 1.298], [0.032, 1.808, 3.186], [1.555, 0.896, 3.806], [1.553, 0.894, 0.707], [0.01, 1.792, 6.377], [0.005, 1.792, 8.314], [1.558, 0.897, 8.981], [1.589, 0.913, 5.702], [-1.559, 4.475, 1.295], [-1.557, 4.477, 3.196], [-0.007, 3.581, 3.807], [-0.036, 3.563, 0.695], [-1.553, 4.479, 6.377], [-1.585, 4.462, 8.326], [-0.005, 3.584, 8.981], [-0.002, 3.583, 5.691], [3.099, 1.798, 1.286], [3.068, 1.815, 3.171], [4.648, 0.903, 3.831], [4.652, 0.936, 0.687], [3.093, 1.796, 6.38], [3.095, 1.831, 8.276], [4.644, 0.903, 8.963], [4.618, 0.915, 5.775], [1.561, 4.472, 1.291], [1.556, 4.44, 3.235], [3.109, 3.576, 3.823], [3.141, 3.559, 0.623], [1.554, 4.467, 6.387], [1.583, 4.456, 8.342], [3.106, 3.574, 8.96], [3.105, 3.54, 5.709]]}}, "superlattice_before_relaxing": {"cell_A": [[6.204, 0.0, 0.0], [-3.102, 5.373, 0.0], [0.0, 0.0, 30.374]], "symbols": ["Al", "N", "Al", "N", "Al", "N", "Al", "N", "Al", "N", "Al", "N", "Al", "N", "Al", "N", "Al", "N", "Al", "N", "Al", "N", "Ga", "N", "Al", "N", "Al", "N", "Ga", "N", "Al", "N", "Al", "N", "Al", "N", "Al", "N", "Al", "N", "Al", "N", "Al", "N", "Al", "N", "Al", "N", "Al", "N", "Al", "N", "Ga", "N", "Ga", "N", "Al", "N", "Al", "N", "Ga", "N", "Ga", "N", "Al", "N", "Ga", "N", "Al", "N", "Ga", "N", "Ga", "N", "Al", "N", "Ga", "N", "Al", "N", "Al", "N", "Al", "N", "Al", "N", "Al", "N", "Al", "N", "Ga", "N", "Ga", "N", "Al", "N"], "positions_A": [[0.008, 1.793, 1.251], [0.006, 1.791, 3.143], [1.551, 0.893, 3.743], [1.551, 0.896, 0.635], [0.003, 1.792, 6.236], [0.034, 1.812, 8.132], [1.551, 0.895, 8.751], [1.551, 0.892, 5.644], [-1.551, 4.479, 1.239], [-1.551, 4.481, 3.133], [-0.004, 3.581, 3.732], [-0.002, 3.58, 0.645], [-1.551, 4.478, 6.247], [-1.551, 4.477, 8.154], [-0.007, 3.579, 8.763], [-0.037, 3.564, 5.622], [3.094, 1.793, 1.251], [3.096, 1.791, 3.143], [4.653, 0.898, 3.729], [4.653, 0.898, 0.707], [3.099, 1.792, 6.236], [3.068, 1.812, 8.132], [4.653, 0.904, 8.773], [4.653, 0.935, 5.626], [1.551, 4.47, 1.249], [1.551, 4.474, 3.148], [3.106, 3.581, 3.732], [3.104, 3.58, 0.645], [1.551, 4.475, 6.242], [1.551, 4.44, 8.191], [3.109, 3.579, 8.763], [3.139, 3.564, 5.622], [0.008, 1.793, 11.269], [0.006, 1.791, 13.161], [1.551, 0.893, 13.761], [1.551, 0.896, 10.652], [-1.551, 4.479, 11.256], [-1.551, 4.481, 13.151], [-0.004, 3.581, 13.75], [-0.002, 3.58, 10.662], [3.094, 1.793, 11.269], [3.096, 1.791, 13.161], [4.653, 0.898, 13.746], [4.653, 0.898, 10.724], [1.551, 4.47, 11.266], [1.551, 4.474, 13.165], [3.106, 3.581, 13.75], [3.104, 3.58, 10.662], [0.003, 1.789, 16.324], [0.032, 1.808, 18.212], [1.555, 0.896, 18.832], [1.553, 0.894, 15.733], [0.01, 1.792, 21.403], [0.005, 1.792, 23.34], [1.558, 0.897, 24.007], [1.589, 0.913, 20.728], [-1.559, 4.475, 16.321], [-1.557, 4.477, 18.222], [-0.007, 3.581, 18.833], [-0.036, 3.563, 15.721], [-1.553, 4.479, 21.403], [-1.585, 4.462, 23.352], [-0.005, 3.584, 24.007], [-0.002, 3.583, 20.717], [3.099, 1.798, 16.312], [3.068, 1.815, 18.197], [4.648, 0.903, 18.857], [4.652, 0.936, 15.713], [3.093, 1.796, 21.406], [3.095, 1.831, 23.302], [4.644, 0.903, 23.989], [4.618, 0.915, 20.801], [1.561, 4.472, 16.317], [1.556, 4.44, 18.261], [3.109, 3.576, 18.849], [3.141, 3.559, 15.649], [1.554, 4.467, 21.413], [1.583, 4.456, 23.368], [3.106, 3.574, 23.985], [3.105, 3.54, 20.735], [0.003, 1.789, 26.556], [0.032, 1.808, 28.443], [1.555, 0.896, 29.064], [1.553, 0.894, 25.965], [-1.559, 4.475, 26.553], [-1.557, 4.477, 28.454], [-0.007, 3.581, 29.065], [-0.036, 3.563, 25.953], [3.099, 1.798, 26.544], [3.068, 1.815, 28.429], [4.648, 0.903, 29.089], [4.652, 0.936, 25.945], [1.561, 4.472, 26.549], [1.556, 4.44, 28.493], [3.109, 3.576, 29.081], [3.141, 3.559, 25.88]]}, "superlattice_after_relaxing": {"cell_A": [[6.204, 0.0, 0.0], [-3.102, 5.373, 0.0], [0.0, 0.0, 30.374]], "symbols": ["Al", "N", "Al", "N", "Al", "N", "Al", "N", "Al", "N", "Al", "N", "Al", "N", "Al", "N", "Al", "N", "Al", "N", "Al", "N", "Ga", "N", "Al", "N", "Al", "N", "Ga", "N", "Al", "N", "Al", "N", "Al", "N", "Al", "N", "Al", "N", "Al", "N", "Al", "N", "Al", "N", "Al", "N", "Al", "N", "Al", "N", "Ga", "N", "Ga", "N", "Al", "N", "Al", "N", "Ga", "N", "Ga", "N", "Al", "N", "Ga", "N", "Al", "N", "Ga", "N", "Ga", "N", "Al", "N", "Ga", "N", "Al", "N", "Al", "N", "Al", "N", "Al", "N", "Al", "N", "Al", "N", "Ga", "N", "Ga", "N", "Al", "N"], "positions_A": [[0.008, 1.793, 1.235], [0.005, 1.791, 3.129], [1.55, 0.893, 3.737], [1.551, 0.896, 0.611], [0.003, 1.792, 6.239], [0.034, 1.812, 8.135], [1.551, 0.896, 8.762], [1.551, 0.892, 5.639], [-1.551, 4.479, 1.223], [-1.551, 4.48, 3.119], [-0.005, 3.581, 3.728], [-0.002, 3.58, 0.62], [-1.551, 4.478, 6.251], [-1.551, 4.477, 8.159], [-0.007, 3.579, 8.776], [-0.038, 3.564, 5.618], [3.094, 1.792, 1.238], [3.096, 1.791, 3.131], [4.653, 0.898, 3.725], [4.652, 0.897, 0.682], [3.099, 1.792, 6.239], [3.068, 1.812, 8.136], [4.653, 0.904, 8.783], [4.653, 0.935, 5.623], [1.55, 4.47, 1.236], [1.551, 4.474, 3.136], [3.106, 3.582, 3.728], [3.103, 3.579, 0.625], [1.551, 4.474, 6.249], [1.551, 4.439, 8.198], [3.109, 3.579, 8.777], [3.139, 3.564, 5.618], [0.008, 1.793, 11.289], [0.006, 1.791, 13.182], [1.551, 0.893, 13.789], [1.551, 0.896, 10.664], [-1.551, 4.479, 11.276], [-1.55, 4.481, 13.171], [-0.004, 3.581, 13.779], [-0.002, 3.579, 10.675], [3.094, 1.793, 11.289], [3.096, 1.791, 13.181], [4.653, 0.898, 13.774], [4.653, 0.898, 10.736], [1.551, 4.47, 11.287], [1.551, 4.474, 13.186], [3.106, 3.582, 13.778], [3.104, 3.58, 10.676], [0.003, 1.791, 16.291], [0.034, 1.809, 18.191], [1.556, 0.896, 18.813], [1.551, 0.892, 15.688], [0.011, 1.791, 21.393], [0.005, 1.791, 23.342], [1.558, 0.897, 24.007], [1.59, 0.914, 20.719], [-1.551, 4.479, 16.301], [-1.552, 4.478, 18.209], [-0.007, 3.579, 18.818], [-0.037, 3.564, 15.67], [-1.554, 4.478, 21.39], [-1.586, 4.462, 23.352], [-0.006, 3.584, 24.005], [-0.001, 3.582, 20.71], [3.1, 1.792, 16.285], [3.069, 1.811, 18.179], [4.649, 0.904, 18.84], [4.654, 0.935, 15.67], [3.094, 1.796, 21.396], [3.095, 1.832, 23.303], [4.643, 0.903, 23.991], [4.619, 0.914, 20.794], [1.552, 4.476, 16.3], [1.553, 4.44, 18.25], [3.11, 3.575, 18.824], [3.14, 3.564, 15.666], [1.556, 4.466, 21.402], [1.584, 4.456, 23.371], [3.106, 3.574, 23.987], [3.106, 3.539, 20.722], [0.003, 1.791, 26.564], [0.033, 1.811, 28.459], [1.551, 0.895, 29.082], [1.553, 0.893, 25.978], [-1.558, 4.474, 26.564], [-1.555, 4.475, 28.475], [-0.007, 3.579, 29.093], [-0.037, 3.563, 25.962], [3.099, 1.798, 26.559], [3.067, 1.816, 28.456], [4.652, 0.902, 29.102], [4.651, 0.936, 25.959], [1.559, 4.471, 26.558], [1.554, 4.437, 28.512], [3.108, 3.579, 29.101], [3.141, 3.558, 25.894]]}, "run_times": ["r²SCAN+rVV10 relaxation of a strained layer in VASP, 2 runs (32 atoms): 736 to 785 s each on 16 vCPUs (AMD EPYC).", "r²SCAN and HSE06 levels of a strained layer in VASP, 2 runs (32 atoms): 827 to 1,440 s each on 16 vCPUs (AMD EPYC, Intel Xeon).", "r²SCAN levels of a strained layer, without and with spin–orbit coupling, in VASP, 2 runs (32 atoms): 411 to 1,133 s each on 16 vCPUs (Intel Xeon).", "r²SCAN relaxation of the superlattice in VASP, 2 runs (96 atoms): 1,089 to 1,959 s each on 60 vCPUs (AMD EPYC)."]}